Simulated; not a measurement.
{"formula": "Sc3Mg8", "space_group": "R-3m", "property": "electric field gradients and quadrupole couplings", "method": {"name": "r²SCAN", "program": "dft", "known_error": "In our tests on 74 crystals, none a known magnet or with a U, 83 quadrupole couplings lay typically 10% from the measured ones, but small ones can be far off, and in four salts with nearly degenerate d orbitals Fe's Mössbauer splittings were mostly 1.6 to 3 times too large."}, "notes": ["The gradients are for atoms at rest. Vzz is the tensor's principal value of largest size. A coupling is the size of eQVzz/h, for the isotope's tabulated quadrupole moment Q (Stone, IAEA, INDC(NDS)-0833, 2021). A site's number counts its element's sites in the structure's order.", "The gradients are those of the magnetic state, whose order, uneven filling of the orbitals or slight distortion can give a site a gradient or an asymmetry that the structure's symmetry forbids. Where it makes a site's atoms differ, the largest is given. An NQR line leaves out the hyperfine field of that order, which would split it."], "caution": "Some of these results are doubtful; see the notes after them.", "values": {"sites": {"Sc1": {"Vzz_1e21_V_per_m2": 0.14, "asymmetry": 0.14, "Vzz_axis": "towards a neighbouring Mg", "isotope": "45Sc", "quadrupole_coupling_size_MHz": 0.728, "highest_NQR_line_MHz": 0.156}, "Sc2": {"Vzz_1e21_V_per_m2": -1.11, "asymmetry": 0.08, "Vzz_axis": "along c (along its bonds to Mg and Sc)", "isotope": "45Sc", "quadrupole_coupling_size_MHz": 5.91, "highest_NQR_line_MHz": 1.27}, "Mg1": {"Vzz_1e21_V_per_m2": 0.37, "asymmetry": 0.01, "isotope": "25Mg", "quadrupole_coupling_size_MHz": 1.77, "highest_NQR_line_MHz": 0.532}, "Mg2": {"Vzz_1e21_V_per_m2": 0.41, "asymmetry": 0.02, "isotope": "25Mg", "quadrupole_coupling_size_MHz": 1.96, "highest_NQR_line_MHz": 0.588}, "Mg3": {"Vzz_1e21_V_per_m2": 0.06, "asymmetry": 0.23, "isotope": "25Mg", "quadrupole_coupling_size_MHz": 0.29, "highest_NQR_line_MHz": 0.086}, "Mg4": {"Vzz_1e21_V_per_m2": 0.12, "asymmetry": 0.05, "isotope": "25Mg", "quadrupole_coupling_size_MHz": 0.564, "highest_NQR_line_MHz": 0.169}}}, "structure": {"cell": {"a": 5.044, "c": 33.905}, "sites": [["Sc", "3a", 0, 0, 0], ["Sc", "6c", 0, 0, 0.4533], ["Mg", "6c", 0, 0, 0.0897], ["Mg", "6c", 0, 0, 0.1782], ["Mg", "6c", 0, 0, 0.2721], ["Mg", "6c", 0, 0, 0.3629]], "relaxed_in": "r²SCAN", "starting_structure": "a calculated one from the Alexandria database"}, "ground_state": {"method": "r²SCAN", "program": "dft", "energy_above_hull_meV_per_atom": 13, "magnetic_order": "antiferromagnetic", "kind_of_order_is_decided_in_this_method": false}, "notes_on_the_results": {"notes": ["At Mg1, Mg2, Mg3 and Mg4, a coarser mesh of k-points may change the gradient by up to a quarter, or by 0.04 × 10²¹ V/m² where it is small.", "The remaining notes are on the crystal's structure and ground state.", "The magnetic order is undecided, since the lowest states are too close to rank with confidence. Only some starts reach its moments, and DFT often gives such a metal moments that the real one lacks, so this one's may not be real."]}, "run_times": {"this_property": ["r²SCAN single point with electric field gradients, 2 runs (22 atoms, spin-polarised): 2.1 min (200 k-points) and 2.2 min (450 k-points) on 16 vCPUs (AMD EPYC)."]}}